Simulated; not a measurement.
{"material": "amorphous ZrO₂ on monolayer MoSe₂", "family": "amorphous insulators on monolayer channels", "design": {"channel": "MoSe2", "host": "Zr", "guest": null, "share": 0.3, "nitrogen": 0}, "what": "one periodic stack of amorphous ZrO₂ and monolayer MoSe₂, with two interfaces", "formula": "Mo12Zr39H8O82Se24", "method": "A stack is periodic, with one perfect trigonal prismatic sheet of 12 formula units between the two faces of a film of the insulator. The film was melted and quenched alone by the learned potential PET-MAD, with every mass set to 25 u, and four hydrogens on each face, which extra anions balance (two H₂O in an oxide). Restraints kept it within 21 Å, the anions apart, and each hydrogen on an anion near its face. That potential, with D3's dispersion, laid the sheet on the film and set the stack's height. Then r²SCAN+rVV10 relaxed its atoms for up to about eight steps at Γ, and r²SCAN at one other k-point lined up the sheet and the film's middle by the potentials at their atoms. The insulator's edges are medians over 6 cells of the glass alone, which PET-MAD quenched and r²SCAN relaxed. They are from PBE0 with 1/ε∞ of exact exchange, in one snapshot of PET-MAD's zero-point and 300 K vibrations. The sheet is cut from the 2H crystal, as r²SCAN+rVV10 relaxes that. Its edges are the free sheet's in HSE06, each moved as spin–orbit coupling moves r²SCAN's. The code is our DFT code, but for the crystal, the spin–orbit shifts and the glass's ε∞, which are VASP's.", "check_against_measurements": {"summary": "This method failed its check, against 20 barriers for holes by photoemission on MoS₂ and WS₂ of one or more layers. A change of insulator was 1.31 eV off (root mean square), where 0.5 was allowed and predicting no change gives 1.28. The values were 1.0 eV off, and the worst, one each of TiO₂ and ZnO, 2.5 eV. Three changes of channel on silica were 0.95 eV off, against 0.57. Six conduction edges by internal photoemission were from 0.4 eV too low to 1.4 eV too high. These figures are from before hydrogen was tethered to the anions in the melt. The channel's gap, which the barrier for electrons subtracts, is unchecked, as are the density, the permittivity and the bonds.", "properties": {}}, "caveats": ["The barriers rest on the dipoles of the film's faces, which the potential and the assumed amount of hydrogen set, and the standard errors leave that out. The potential feels no long-range field, and nothing keeps a film unpolarised. So a stack's barriers are for the film's middle, between faces whose own can differ by 2 eV. An insulator that is grown on a sheet may meet it quite differently, and its screening of the sheet's gap isn't included.", "A stack has a gap if r²SCAN gives it over 0.3 eV at its one k-point. The others are averaged in, and the mean is unsound if they are the majority.", "By our own rule, a cell is partly crystallised if its cations' strongest Bragg peak is over half a perfect crystal's. Glassy ones have 0.15 to 0.4 of it, and some lie between.", "The hybrid's gaps of these glasses can miss those of real films by about 2 eV either way. Silica's is 9.9 eV against a measured 8.9 (Afanas'ev and Stesmans, 2000).", "The quick quench leaves defects in some films, such as molecules of water, or silicon with under four anions."], "this_stack": {"electron_barrier_ev": 1.611, "hole_barrier_ev": 2.038, "r2scan_gap_at_one_k_point_ev": 2.003}, "mean_of_all_stacks": {"electron_barrier_ev": 1.47, "hole_barrier_ev": 2.178, "percent_with_a_gap": 100.0}, "partly_crystallised": false, "strongest_bragg_peak_of_the_cations": 0.258, "closest_pair_across_without_hydrogen": {"atoms": "Se–O", "angstrom": 3.16}, "hydrogens_on_no_anion": 0, "oxygens_with_two_or_more_hydrogens": 0, "quench_ps": 14.1, "structure_from_learned_potential": {"lattice_angstrom": [[11.46, 0.0, 0.0], [-5.73, 9.924, 0.0], [0.0, 0.0, 25.817]], "sites_fractional": [["Mo", 0.1729, 0.6761, 0.0591], ["Se", 0.8382, 0.3438, 0.9943], ["Se", 0.8405, 0.3427, 0.1231], ["Mo", 0.3389, 0.0095, 0.0593], ["Se", 0.0059, 0.676, 0.9953], ["Se", 0.0071, 0.6772, 0.1235], ["Mo", 0.1746, 0.1766, 0.058], ["Se", 0.8392, 0.8421, 0.9949], ["Se", 0.8405, 0.8454, 0.1236], ["Mo", 0.3392, 0.5096, 0.0589], ["Se", 0.0064, 0.1764, 0.9941], ["Se", 0.007, 0.1777, 0.1201], ["Mo", 0.5061, 0.843, 0.0592], ["Se", 0.174, 0.511, 0.9942], ["Se", 0.172, 0.509, 0.1228], ["Mo", 0.505, 0.3425, 0.0598], ["Se", 0.173, 0.0085, 0.9946], ["Se", 0.1724, 0.0105, 0.123], ["Mo", 0.6731, 0.6788, 0.0601], ["Se", 0.3415, 0.3441, 0.9946], ["Se", 0.338, 0.3426, 0.1232], ["Mo", 0.8388, 0.0089, 0.0583], ["Se", 0.5069, 0.6769, 0.9953], ["Se", 0.5046, 0.6764, 0.1235], ["Mo", 0.6729, 0.1767, 0.059], ["Se", 0.3396, 0.8434, 0.9953], ["Se", 0.3392, 0.8427, 0.1231], ["Mo", 0.8409, 0.51, 0.0598], ["Se", 0.5053, 0.1765, 0.9954], ["Se", 0.5061, 0.176, 0.1235], ["Mo", 0.0062, 0.8434, 0.0592], ["Se", 0.6736, 0.5121, 0.9976], ["Se", 0.673, 0.5103, 0.1237], ["Mo", 0.0065, 0.3449, 0.0578], ["Se", 0.6718, 0.01, 0.9946], ["Se", 0.6737, 0.0101, 0.1229], ["O", 0.2849, 0.1699, 0.7309], ["O", 0.4264, 0.3518, 0.6117], ["O", 0.1932, 0.529, 0.4985], ["O", 0.132, 0.0752, 0.5659], ["O", 0.7883, 0.8982, 0.2819], ["Zr", 0.9946, 0.3994, 0.477], ["Zr", 0.4614, 0.5204, 0.3769], ["Zr", 0.7479, 0.7828, 0.4885], ["O", 0.8549, 0.909, 0.4229], ["O", 0.9985, 0.7533, 0.5992], ["O", 0.619, 0.4867, 0.3501], ["Zr", 0.4294, 0.3638, 0.7654], ["O", 0.4075, 0.7889, 0.5212], ["O", 0.1894, 0.8038, 0.5137], ["O", 0.6504, 0.7688, 0.7305], ["Zr", 0.7111, 0.3289, 0.6453], ["O", 0.8311, 0.0527, 0.4935], ["O", 0.8965, 0.663, 0.7337], ["Zr", 0.0338, 0.6715, 0.7885], ["O", 0.5904, 0.0801, 0.5405], ["O", 0.3972, 0.9539, 0.7281], ["O", 0.186, 0.8564, 0.4079], ["O", 0.4305, 0.9504, 0.3258], ["Zr", 0.1863, 0.2412, 0.3869], ["O", 0.8976, 0.7669, 0.3527], ["O", 0.5665, 0.6241, 0.6265], ["O", 0.9548, 0.4786, 0.6331], ["O", 0.6652, 0.3495, 0.5705], ["Zr", 0.3286, 0.2073, 0.5579], ["O", 0.6635, 0.655, 0.4195], ["O", 0.5443, 0.2171, 0.3293], ["O", 0.8615, 0.4762, 0.3571], ["O", 0.0228, 0.3337, 0.7028], ["O", 0.5346, 0.6144, 0.5232], ["Zr", 0.0765, 0.525, 0.3426], ["Zr", 0.0394, 0.1277, 0.5089], ["O", 0.5405, 0.694, 0.3323], ["O", 0.4114, 0.8828, 0.4229], ["O", 0.5274, 0.1913, 0.6782], ["Zr", 0.2986, 0.0382, 0.6811], ["Zr", 0.7088, 0.2867, 0.3804], ["Zr", 0.6093, 0.506, 0.5731], ["O", 0.2296, 0.3006, 0.5259], ["Zr", 0.7468, 0.0567, 0.5655], ["O", 0.3364, 0.0511, 0.6056], ["O", 0.1215, 0.0801, 0.4502], ["O", 0.7928, 0.2122, 0.6244], ["O", 0.1106, 0.8503, 0.8176], ["O", 0.2588, 0.6732, 0.336], ["Zr", 0.7431, 0.8176, 0.3497], ["O", 0.3312, 0.6087, 0.6986], ["O", 0.7073, 0.4136, 0.4427], ["O", 0.5365, 0.1593, 0.4247], ["O", 0.6198, 0.3678, 0.8888], ["O", 0.7233, 0.2203, 0.8098], ["O", 0.666, 0.9318, 0.3813], ["O", 0.9335, 0.732, 0.4505], ["Zr", 0.3069, 0.77, 0.6914], ["O", 0.928, 0.8963, 0.5277], ["Zr", 0.1788, 0.477, 0.7588], ["Zr", 0.4962, 0.7406, 0.5826], ["O", 0.7678, 0.3184, 0.7216], ["O", 0.1053, 0.3681, 0.3544], ["O", 0.3281, 0.5485, 0.587], ["O", 0.1138, 0.0251, 0.664], ["Zr", 0.8397, 0.0925, 0.4133], ["Zr", 0.9782, 0.6941, 0.5229], ["O", 0.0735, 0.5594, 0.423], ["O", 0.3315, 0.367, 0.3365], ["O", 0.1661, 0.8263, 0.6793], ["Zr", 0.6959, 0.6308, 0.7099], ["O", 0.9414, 0.5109, 0.5206], ["Zr", 0.8004, 0.5887, 0.3992], ["Zr", 0.0513, 0.9162, 0.4006], ["Zr", 0.4528, 0.8054, 0.3594], ["O", 0.2579, 0.3657, 0.7271], ["Zr", 0.9632, 0.2391, 0.3015], ["Zr", 0.3759, 0.939, 0.55], ["O", 0.1617, 0.3007, 0.6338], ["O", 0.8982, 0.0544, 0.618], ["O", 0.7998, 0.1897, 0.3468], ["O", 0.2237, 0.0794, 0.3639], ["Zr", 0.3604, 0.4686, 0.6512], ["Zr", 0.3429, 0.489, 0.4977], ["O", 0.351, 0.469, 0.8089], ["O", 0.3864, 0.6356, 0.4233], ["O", 0.7504, 0.5303, 0.6489], ["O", 0.9679, 0.2701, 0.5451], ["Zr", 0.7512, 0.9342, 0.6886], ["O", 0.8076, 0.2515, 0.4444], ["Zr", 0.5906, 0.2553, 0.4963], ["O", 0.9284, 0.0817, 0.7322], ["O", 0.6902, 0.0493, 0.7326], ["Zr", 0.2576, 0.7157, 0.4561], ["O", 0.3649, 0.8179, 0.6189], ["Zr", 0.1125, 0.1817, 0.6988], ["O", 0.9914, 0.4132, 0.2781], ["Zr", 0.576, 0.1362, 0.7465], ["O", 0.835, 0.8109, 0.6641], ["O", 0.1064, 0.6098, 0.7233], ["O", 0.389, 0.104, 0.5093], ["O", 0.0446, 0.2547, 0.446], ["O", 0.6397, 0.506, 0.7811], ["O", 0.6276, 0.9158, 0.629], ["O", 0.9843, 0.1068, 0.3584], ["O", 0.6721, 0.8571, 0.5424], ["Zr", 0.3722, 0.0249, 0.3809], ["Zr", 0.971, 0.9219, 0.6067], ["Zr", 0.9745, 0.6473, 0.6652], ["O", 0.4953, 0.3641, 0.5143], ["O", 0.9751, 0.1371, 0.2412], ["O", 0.7714, 0.6391, 0.5318], ["Zr", 0.7031, 0.3889, 0.8216], ["O", 0.5075, 0.2431, 0.7888], ["Zr", 0.8717, 0.2275, 0.7576], ["O", 0.2029, 0.638, 0.8108], ["O", 0.8973, 0.5321, 0.8302], ["O", 0.3416, 0.3837, 0.4339], ["O", 0.5043, 0.4649, 0.7017], ["Zr", 0.9973, 0.3312, 0.6198], ["O", 0.0324, 0.3415, 0.8021], ["H", 0.8568, 0.9658, 0.2594], ["H", 0.5419, 0.1688, 0.2985], ["H", 0.0032, 0.1609, 0.2058], ["H", 0.5906, 0.4148, 0.325], ["H", 0.3964, 0.5228, 0.8387], ["H", 0.6423, 0.424, 0.9192], ["H", 0.2215, 0.6347, 0.847], ["H", 0.1608, 0.9434, 0.8264]]}, "structure_after_r2scan": {"lattice_angstrom": [[11.46, 0.0, 0.0], [-5.73, 9.924, 0.0], [0.0, 0.0, 25.817]], "sites_fractional": [["Mo", 0.1921, 0.7293, 0.0573], ["Se", 0.8582, 0.3958, 0.9927], ["Se", 0.8591, 0.3959, 0.1218], ["Mo", 0.3582, 0.062, 0.0577], ["Se", 0.0253, 0.7293, 0.993], ["Se", 0.0256, 0.7292, 0.1218], ["Mo", 0.1925, 0.2292, 0.0569], ["Se", 0.8586, 0.8957, 0.993], ["Se", 0.8588, 0.8966, 0.1222], ["Mo", 0.3586, 0.5622, 0.0572], ["Se", 0.0251, 0.2291, 0.9927], ["Se", 0.0259, 0.2302, 0.1206], ["Mo", 0.5252, 0.896, 0.0575], ["Se", 0.1924, 0.563, 0.9927], ["Se", 0.1917, 0.5623, 0.1215], ["Mo", 0.5248, 0.3951, 0.0576], ["Se", 0.1918, 0.0617, 0.993], ["Se", 0.1915, 0.0627, 0.1218], ["Mo", 0.6922, 0.7304, 0.0578], ["Se", 0.3593, 0.3959, 0.9927], ["Se", 0.3582, 0.3954, 0.1217], ["Mo", 0.8585, 0.0622, 0.0572], ["Se", 0.5255, 0.7295, 0.9931], ["Se", 0.5247, 0.7291, 0.1219], ["Mo", 0.6922, 0.2294, 0.0574], ["Se", 0.3587, 0.8961, 0.9931], ["Se", 0.3584, 0.8954, 0.1219], ["Mo", 0.8593, 0.5623, 0.0575], ["Se", 0.5242, 0.2277, 0.9934], ["Se", 0.5254, 0.2289, 0.122], ["Mo", 0.0249, 0.8957, 0.0575], ["Se", 0.6923, 0.5638, 0.9943], ["Se", 0.6921, 0.5625, 0.1218], ["Mo", 0.0252, 0.3965, 0.0569], ["Se", 0.6918, 0.0626, 0.993], ["Se", 0.6923, 0.0626, 0.1218], ["O", 0.288, 0.1444, 0.7312], ["O", 0.4182, 0.3193, 0.6085], ["O", 0.1772, 0.5259, 0.4939], ["O", 0.1305, 0.0526, 0.5635], ["O", 0.7831, 0.9492, 0.2912], ["Zr", 0.9694, 0.3869, 0.4843], ["Zr", 0.4518, 0.5193, 0.3793], ["Zr", 0.7282, 0.7419, 0.4912], ["O", 0.8249, 0.8958, 0.4305], ["O", 0.9977, 0.7398, 0.6], ["O", 0.6148, 0.5023, 0.3419], ["Zr", 0.4316, 0.343, 0.766], ["O", 0.4109, 0.7565, 0.5263], ["O", 0.1804, 0.7761, 0.5097], ["O", 0.6364, 0.7309, 0.7351], ["Zr", 0.7086, 0.3042, 0.6435], ["O", 0.8334, 0.0628, 0.5035], ["O", 0.8968, 0.6447, 0.7264], ["Zr", 0.04, 0.6638, 0.7808], ["O", 0.579, 0.05, 0.5367], ["O", 0.401, 0.9367, 0.7261], ["O", 0.149, 0.8378, 0.4112], ["O", 0.4027, 0.9458, 0.3366], ["Zr", 0.1778, 0.2387, 0.3938], ["O", 0.8775, 0.7757, 0.3522], ["O", 0.5629, 0.5931, 0.6274], ["O", 0.9361, 0.4366, 0.6341], ["O", 0.6607, 0.3157, 0.5692], ["Zr", 0.3262, 0.1783, 0.5516], ["O", 0.6461, 0.6439, 0.4184], ["O", 0.588, 0.2565, 0.3125], ["O", 0.8542, 0.4756, 0.3482], ["O", 0.0247, 0.3128, 0.7064], ["O", 0.5276, 0.5866, 0.5237], ["Zr", 0.0482, 0.4903, 0.3413], ["Zr", 0.0385, 0.1365, 0.5207], ["O", 0.528, 0.7002, 0.3343], ["O", 0.3854, 0.8698, 0.433], ["O", 0.5243, 0.1706, 0.6785], ["Zr", 0.3026, 0.017, 0.6763], ["Zr", 0.7012, 0.2797, 0.3743], ["Zr", 0.6018, 0.4707, 0.5713], ["O", 0.2364, 0.292, 0.5273], ["Zr", 0.7238, 0.0216, 0.5696], ["O", 0.3363, 0.0248, 0.5999], ["O", 0.0975, 0.072, 0.4578], ["O", 0.7784, 0.1751, 0.6256], ["O", 0.1068, 0.838, 0.8147], ["O", 0.2253, 0.6618, 0.3547], ["Zr", 0.726, 0.8226, 0.3547], ["O", 0.3285, 0.5818, 0.6958], ["O", 0.7019, 0.4083, 0.4338], ["O", 0.529, 0.1571, 0.4162], ["O", 0.6442, 0.3897, 0.8895], ["O", 0.7305, 0.2139, 0.8123], ["O", 0.646, 0.9316, 0.3878], ["O", 0.903, 0.7172, 0.4495], ["Zr", 0.3068, 0.7475, 0.6925], ["O", 0.9151, 0.86, 0.5304], ["Zr", 0.1805, 0.4569, 0.7581], ["Zr", 0.4934, 0.7155, 0.5879], ["O", 0.7636, 0.286, 0.7208], ["O", 0.0938, 0.3427, 0.3536], ["O", 0.3226, 0.5223, 0.5879], ["O", 0.1144, 0.0045, 0.6629], ["Zr", 0.834, 0.0879, 0.424], ["Zr", 0.9754, 0.6975, 0.5213], ["O", 0.0285, 0.5151, 0.4202], ["O", 0.3275, 0.3565, 0.3428], ["O", 0.1669, 0.8043, 0.6803], ["Zr", 0.6914, 0.6041, 0.705], ["O", 0.9304, 0.5108, 0.5237], ["Zr", 0.7875, 0.5803, 0.3922], ["Zr", 0.0234, 0.9152, 0.4053], ["Zr", 0.4433, 0.8091, 0.3674], ["O", 0.2592, 0.3421, 0.7291], ["Zr", 0.9481, 0.1955, 0.3033], ["Zr", 0.3676, 0.9027, 0.5434], ["O", 0.1586, 0.2685, 0.6378], ["O", 0.919, 0.0647, 0.6025], ["O", 0.8077, 0.1881, 0.3584], ["O", 0.2102, 0.0758, 0.3738], ["Zr", 0.3547, 0.4358, 0.651], ["Zr", 0.3269, 0.4884, 0.5041], ["O", 0.3543, 0.4517, 0.8089], ["O", 0.3766, 0.6362, 0.422], ["O", 0.7473, 0.5058, 0.6455], ["O", 0.0058, 0.3019, 0.5493], ["Zr", 0.7337, 0.9024, 0.7003], ["O", 0.777, 0.2359, 0.4561], ["Zr", 0.5921, 0.2258, 0.4914], ["O", 0.9239, 0.0578, 0.7323], ["O", 0.685, 0.0241, 0.7439], ["Zr", 0.2172, 0.6794, 0.4427], ["O", 0.365, 0.7948, 0.6201], ["Zr", 0.1157, 0.1542, 0.7037], ["O", 0.9687, 0.3674, 0.2786], ["Zr", 0.575, 0.1198, 0.7481], ["O", 0.8246, 0.8036, 0.6639], ["O", 0.0994, 0.5818, 0.7183], ["O", 0.3804, 0.071, 0.4999], ["O", 0.0271, 0.2498, 0.4492], ["O", 0.6442, 0.4873, 0.7766], ["O", 0.6271, 0.8891, 0.6358], ["O", 0.9733, 0.0816, 0.3677], ["O", 0.6706, 0.832, 0.546], ["Zr", 0.3387, 0.0057, 0.3957], ["Zr", 0.9652, 0.9053, 0.6067], ["Zr", 0.9744, 0.6171, 0.6602], ["O", 0.4983, 0.3323, 0.5111], ["O", 0.0136, 0.1343, 0.2432], ["O", 0.7606, 0.6077, 0.5329], ["Zr", 0.7126, 0.3824, 0.8215], ["O", 0.512, 0.2278, 0.7922], ["Zr", 0.872, 0.2093, 0.7616], ["O", 0.2251, 0.6463, 0.7981], ["O", 0.9082, 0.5244, 0.8236], ["O", 0.3316, 0.39, 0.4383], ["O", 0.5009, 0.4326, 0.6997], ["Zr", 0.9856, 0.2883, 0.6251], ["O", 0.0354, 0.3309, 0.8043], ["H", 0.8399, 0.9482, 0.2637], ["H", 0.5316, 0.1833, 0.2897], ["H", 0.0353, 0.1674, 0.2083], ["H", 0.5915, 0.4279, 0.3179], ["H", 0.3977, 0.5042, 0.8393], ["H", 0.666, 0.4644, 0.9123], ["H", 0.2689, 0.6718, 0.8314], ["H", 0.1802, 0.9286, 0.8178]]}, "definitions": "The barrier for holes is the channel's valence edge less the insulator's, and that for electrons is the insulator's conduction edge less the channel's. By our own rule, the glass's valence edge passes over one filled level for every 20 anions, which in oxides usually puts it 0.2 to 0.7 eV under the highest, and with nitrogen can put it further. Its conduction edge passes over up to as many empty levels that are spread over fewer than ten atoms.", "run_times": ["r²SCAN and HSE06 on the channel in our DFT code, 2 runs (3 to 12 atoms): 10 to 58 s each on 16 vCPUs (AMD EPYC).", "melt, quench and vibrations of the glass with PET-MAD, 6 runs (99 atoms): 888 to 1,535 s each on 4 vCPUs (AMD EPYC, Intel Xeon).", "r²SCAN relaxation of the glass in our DFT code, 6 runs (99 atoms): 70 to 394 s each on 16 vCPUs (AMD EPYC, Intel Xeon).", "levels of the glass in our DFT code, once with HSE06 and twice with dielectric-dependent PBE0, 6 runs (99 atoms): 195 to 486 s each on 16 vCPUs (AMD EPYC, Intel Xeon).", "melt and quench of the film with PET-MAD, 16 runs (129 atoms): 1,413 to 2,103 s each on 4 vCPUs (AMD EPYC).", "relaxation of the sheet on the film with PET-MAD and D3, 16 runs (165 atoms): 474 to 759 s each on 4 vCPUs (AMD EPYC).", "r²SCAN+rVV10 relaxation of the stack in our DFT code, 16 runs (165 atoms): 70 to 221 s each on 16 vCPUs (AMD EPYC)."]}